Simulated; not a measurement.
{"formula": "FrCuCl6", "space_group": "P-1", "property": "electric field gradients and quadrupole couplings", "method": {"name": "r²SCAN+rVV10", "program": "dft", "known_error": "In our tests on 74 crystals, 83 quadrupole couplings of various elements lay typically 10% from the measured ones, and within 25% four times in five, though small ones can be far off."}, "notes": ["The gradients are for atoms at rest. Vzz is the tensor's principal value of largest size. A coupling is the size of eQVzz/h, for the isotope's tabulated quadrupole moment Q (Stone, IAEA, INDC(NDS)-0833, 2021). A site's number counts its element's sites in the structure's order.", "We haven't compared a gradient at Fr with measurement, so the known error doesn't cover it.", "The values leave out spin–orbit coupling.", "The remaining notes are on the crystal's structure and ground state.", "Nearly all the compounds of Fr from which the hull is built are copies of like elements' compounds, so a missing competing phase is likelier than usual.", "r²SCAN binds monovalent Cu in halides too weakly against divalent Cu and the metal, by 0.3 to 0.5 eV for each Cu atom in our tests against measurement. So it makes the real CuCl, CuBr and CuI unstable, and halides with less Cu too stable.", "r²SCAN+rVV10 puts Cu's and Ag's filled d levels too high, so such a compound's gap is typically 1 to 2 eV too narrow, and can close."], "structure": {"cell": {"a": 5.955, "b": 6.958, "c": 6.6, "alpha": 75.85, "beta": 98.19, "gamma": 68.29}, "sites": [["Fr", "1a", 0, 0, 0], ["Cu", "1f", 0.5, 0, 0.5], ["Cl", "2i", 0.181, 0.4273, 0.0974], ["Cl", "2i", 0.3199, 0.7901, 0.616], ["Cl", "2i", 0.3579, 0.1971, 0.6997]], "relaxed_in": "r²SCAN+rVV10", "starting_structure": "a guess, made by putting other elements into another crystal's structure, with its cell estimated from like compounds, by learned potentials and a fit to DFT's volumes"}, "values": {"sites": {"Fr": {"Vzz_1e21_V_per_m2": -15.1, "asymmetry": 0.59}, "Cu": {"Vzz_1e21_V_per_m2": -12.7, "asymmetry": 0.09, "Vzz_axis": "at 90° to its shortest bond (to Cl)", "isotope": "63Cu", "quadrupole_coupling_size_MHz": 67.3, "highest_NQR_line_MHz": 33.7}, "Cl1": {"Vzz_1e21_V_per_m2": 51.2, "asymmetry": 0.06, "isotope": "35Cl", "quadrupole_coupling_size_MHz": 101, "highest_NQR_line_MHz": 50.6}, "Cl2": {"Vzz_1e21_V_per_m2": 25.3, "asymmetry": 0.47, "isotope": "35Cl", "quadrupole_coupling_size_MHz": 50.0, "highest_NQR_line_MHz": 25.9}, "Cl3": {"Vzz_1e21_V_per_m2": 27.9, "asymmetry": 0.19, "isotope": "35Cl", "quadrupole_coupling_size_MHz": 55.2, "highest_NQR_line_MHz": 27.8}}}, "ground_state": {"method": "r²SCAN+rVV10", "program": "dft", "energy_above_hull_meV_per_atom": 57, "magnetic_order": "none"}, "notes_on_the_results": {"notes": ["By Löwdin's projections, Cu's d orbitals hold 9.35 electrons, and dxy + dx²−y² − (dxz + dyz)/2 − dz² is −0.56, with z along the axis of Vzz. These counts move charge from anions to cations, so they compare only between sites with like neighbours, and to about 0.03 electron. A positive imbalance makes Vzz more positive, but uneven p orbitals, which aren't counted, often outweigh it."]}, "run_times": {"this_property": ["r²SCAN+rVV10 single point with electric field gradients (8 atoms, 180 k-points): 20 s on 16 vCPUs (Intel Xeon).", "r²SCAN+rVV10 single point (8 atoms, 180 k-points): 24 s on 16 vCPUs (Intel Xeon).", "Together these used 12 vCPU-minutes."]}}